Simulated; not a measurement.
{"formula": "Ba2TiSnO6", "space_group": "Fm-3m", "property": "orbital make-up of the electronic states", "method": {"name": "r²SCAN, with Löwdin's projections of the states", "program": "our DFT code", "known_error": "In our tests on 61 crystals, our DFT code and VASP agreed within 0.05 eV on a centre and 1 point on a share nine times in ten, but another choice of orbitals often changes a share by 10 to 60% of itself, and typically moves a centre by 0.1 eV, or by 0.3 for an early metal's d and 0.7 for a metal's p."}, "notes": ["Our DFT code projects the states on free atoms' orbitals, made orthogonal by Löwdin's method, and our own script averages over energy, so counts and shares are approximate.", "A shell's centre is the mean energy of the middle 80% of its filled states, over all its element's atoms, and its marks are the means around their 10% and 90% points. Its count includes its share of the bonds, so a formally empty shell has one too.", "What a shell has below the lowest energy that is counted, as in the 2s bands of N, O and F, is left out, so its count can be short.", "Energies are from the valence-band top, and states are counted down to −12 eV, or −17 for Ba 5p and Sn 5s. A shell may have gaps between its marks, so its centre is a mean and needn't be a level. Weight in a distant band can pull a mark far out, and the centre too.", "The shares of the highest filled and the lowest empty state are means over any states that are degenerate with them. Those within 0.3 eV can differ, since a flatter band nearby can outweigh that state.", "The rest of the states lies in shells that aren't named, such as most elements' outer s, or in no orbital, as between the atoms. Most metals' empty p shells aren't projected on, so their neighbours' counts and shares take in part of that weight.", "The empty d shell of Ba is projected on for the shares, and not for the counts.", "The d shell of Ba is wide enough to take in part of the neighbours' states, so its weight in the filled states can be too high.", "These states are calculated without spin–orbit coupling, which would split Ba 5p and Sn 5p.", "The remaining notes are on the crystal's structure and ground state.", "In a wide-gap oxide of Ti, V, Nb, Ta, Mo or W, the gap in r²SCAN is typically 0 to 15% below the measured edge of absorption, by our tests."], "structure": {"cell": {"a": 8.124}, "sites": [["Ba", "8c", 0.25, 0.25, 0.25], ["Ti", "4a", 0, 0, 0], ["Sn", "4b", 0.5, 0.5, 0.5], ["O", "24e", 0.2441, 0, 0]], "relaxed_in": "r²SCAN", "starting_structure": "a calculated one from the Alexandria database"}, "values": {"filled_shells": {"Ba 5p": {"electrons_per_atom": 5.9, "centre_eV": -10.14, "lower_mark_eV": -10.5, "upper_mark_eV": -8.6}, "Ti 3d": {"electrons_per_atom": 2.0, "centre_eV": -2.86, "lower_mark_eV": -4.9, "upper_mark_eV": -1.8}, "Sn 5s": {"electrons_per_atom": 0.6, "centre_eV": -6.48, "lower_mark_eV": -6.7, "upper_mark_eV": -6.1}, "Sn 5p": {"electrons_per_atom": 0.9, "centre_eV": -3.89, "lower_mark_eV": -5.8, "upper_mark_eV": -2.1}, "O 2p": {"electrons_per_atom": 5.1, "centre_eV": -1.84, "lower_mark_eV": -4.5, "upper_mark_eV": -0.4}}, "shares_within_0.3_eV_of_the_valence_band_top_percent": {"O 2p": 97, "Ba 5d": 2, "the rest": 1}, "shares_within_0.3_eV_of_the_conduction_band_bottom_percent": {"Ti 3d": 79, "O 2p": 13, "Ba 5d": 3, "Sn 5p": 1, "Sn 5s": 1, "the rest": 3}, "shares_of_the_highest_filled_state_percent": {"O 2p": 99, "the rest": 1}, "shares_of_the_lowest_empty_state_percent": {"Ti 3d": 85, "O 2p": 8, "Ba 5d": 5, "the rest": 3}}, "ground_state": {"method": "r²SCAN", "program": "our DFT code", "energy_above_hull_meV_per_atom": 0, "magnetic_order": "none"}, "notes_on_the_results": {"notes": ["The highest energy at which Ba 5p holds most of the states is −9.82 eV, and the next band begins 2.75 eV above that."]}, "run_times": {"this_property": ["Our DFT code, r²SCAN single point with density of states, 2 runs (10 atoms, 6×6×6 k-mesh, 12×12×12 k-mesh for the density of states): 5 to 6 s each on 16 vCPUs (AMD EPYC).", "Of these, the runs added for the analysis of the shells (methods run: r²SCAN) used 80 vCPU-seconds.", "Of these, the runs added for the analysis of the band edges (methods run: r²SCAN) used 96 vCPU-seconds.", "A calculation may also rest on runs that weren't added for it."]}}